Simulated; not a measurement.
{"formula": "GaSbO4", "space_group": "P2_1/c", "property": "band gap", "method": {"name": "HSE06, without phonons or spin–orbit coupling, but for the values that name the coupling", "program": "dft", "known_error": "In our tests on 31 oxides and halides of Zn, Cd, Ga, In, Ge, Sn or Sb, HSE06's gap was nearly always narrower than the measured one, by 0.55 eV on average."}, "notes": ["The change that spin–orbit coupling makes to the gap is from HSE06 made self-consistent with it."], "structure": {"cell": {"a": 5.514, "b": 4.626, "c": 5.552, "beta": 113.59}, "sites": [["Ga", "2a", 0, 0, 0], ["Sb", "2d", 0.5, 0, 0.5], ["O", "4e", 0.1561, 0.193, 0.3457], ["O", "4e", 0.3465, 0.6982, 0.6528]], "relaxed_in": "r²SCAN", "starting_structure": "a calculated one from the Alexandria database"}, "values": {"band_gap_eV": 3.1, "gap_type": "direct", "valence_top_at": "Γ", "conduction_bottom_at": "Γ", "least_direct_gap_eV": 3.1, "band_gap_with_spin_orbit_eV": 3.1, "least_direct_gap_with_spin_orbit_eV": 3.1}, "ground_state": {"method": "r²SCAN", "program": "dft", "energy_above_hull_meV_per_atom": 0, "band_gap_eV": 1.98, "band_gap_with_spin_orbit_eV": 1.98, "magnetic_order": "none"}, "run_times": {"this_property": ["HSE06 single point, 2 runs (12 atoms): 10 s (64 k-points) and 10 s (36 k-points) on 16 vCPUs (AMD EPYC).", "HSE06+SOC single point (12 atoms, 36 k-points): 39 s on 16 vCPUs (AMD EPYC).", "Together these used 16 vCPU-minutes."]}}